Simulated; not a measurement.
{"formula": "Ba2Rh3IrSb4", "space_group": "P-4m2", "property": "Mössbauer parameters", "of": {"nucleus": "193Ir"}, "method": {"name": "r²SCAN", "program": "dft", "known_error": "These runs use the DFT code's usual PAW data, as the ground state did."}, "notes": ["The hyperfine field rests on the calculated magnetic order, leaves out its orbital and dipolar parts, which can be as large, and isn't given as a value. It has hardly been tested at this nucleus, and may be several times off.", "Spin–orbit coupling is left out, which can move the gradients at and beside Ir and Sb. In our tests it moved some heavy elements' by next to nothing, and Bi's in Bi₂Se₃ by over half.", "The gradients are those of the magnetic state, whose order, uneven filling of the orbitals or slight distortion can give a site a gradient or an asymmetry that the structure's symmetry forbids."], "caution": "The crystal's structure or ground state is in some doubt; see the notes after the results.", "values": {"sites": {"Ir": {"isomer_shift_mm_per_s": -0.79, "quadrupole_splitting_mm_per_s": -0.42, "Vzz_1e21_V_per_m2": -2.72, "asymmetry": 0, "Vzz_axis": "along c", "contact_hyperfine_field_T": null}}}, "structure": {"cell": {"a": 4.65, "c": 10.721}, "sites": [["Ba", "2g", 0, 0.5, 0.251], ["Rh", "1a", 0, 0, 0], ["Rh", "2g", 0, 0.5, 0.6197], ["Ir", "1b", 0.5, 0.5, 0], ["Sb", "1c", 0.5, 0.5, 0.5], ["Sb", "1d", 0, 0, 0.5], ["Sb", "2g", 0, 0.5, 0.8746]], "relaxed_in": "r²SCAN", "starting_structure": "a calculated one from the Alexandria database"}, "ground_state": {"method": "r²SCAN", "program": "dft", "energy_above_hull_meV_per_atom": 48, "magnetic_order": "antiferromagnetic", "kind_of_order_is_decided_in_this_method": false}, "notes_on_the_results": {"notes": ["The parameters are for atoms at rest. Velocities are for the γ ray of 73 keV. The splitting has the sign of eQVzz, for the ground level's tabulated quadrupole moment Q of +751 mb (Stone, IAEA, INDC(NDS)-0833, 2021).", "At Ir, a coarser mesh of k-points changes the quadrupole splitting by 0.03 mm/s.", "At Ir the calculation gives a contact hyperfine field of size 45.6 T.", "By Löwdin's projections in the DFT code, Ir's d orbitals hold 8.20 electrons, and dxy + dx²−y² − (dxz + dyz)/2 − dz² is −0.21, with z along the axis of Vzz. These counts move charge from anions to cations, so they compare only between sites with like neighbours, and to about 0.03 electron. A positive imbalance makes Vzz more positive, but uneven p orbitals, which aren't counted, often outweigh it.", "The isomer shift is against Ir metal, from the density at the nucleus by a straight line that is fitted to the measured shifts of 7 sites. So few sites make the known error itself unsure, and five of them are complex ions, which we calculated in salts of our own choice.", "The remaining notes are on the crystal's structure and ground state.", "The magnetic order is undecided, since the lowest states are too close to rank with confidence. DFT often gives a metal weak moments that the real one lacks, so this one's may not be real.", "Spin–orbit coupling takes the ground state's density of states at the Fermi level from 0.50 to 0.61 per eV per atom.", "The moments vanish in a run with spin–orbit coupling, so the magnetic order that is given may exist only without it."]}, "run_times": {"this_property": ["r²SCAN single point with electric field gradients (20 atoms, 392 k-points, spin-polarised): 2.2 min on 16 vCPUs (Intel Xeon).", "r²SCAN single point with electric field gradients on a coarser k-mesh as a check (20 atoms, 256 k-points, spin-polarised): 1.7 min on 16 vCPUs (Intel Xeon).", "r²SCAN single point (20 atoms, 256 k-points, spin-polarised): 90 s on 16 vCPUs (AMD EPYC).", "Together these used 86 vCPU-minutes."]}}